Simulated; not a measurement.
{"formula": "ScOF", "space_group": "Pmmn", "property": "effective masses", "method": {"name": "r²SCAN+rVV10 without spin–orbit coupling or phonons, as the bare bands' conductivity masses, averaged over each edge's carriers at 300 K", "program": "The DFT code and BoltzTraP2 26.3.1", "known_error": "In our tests against HSE06 with spin–orbit coupling, r²SCAN's mean masses were 8% off for the electrons of 12 semiconductors and 13% off for the holes of nine, which were mostly too light."}, "notes": ["A carrier's mass is the harmonic mean over directions.", "The distance to the next band is the least at one k-point, among the states within 0.1 eV of the edge.", "Values are capped at 50 mₑ. A heavier mass is only rough, and the interpolation's noise can make it far too light.", "Coordinates of k are in the reciprocal axes of the conventional cell.", "The remaining notes are on the crystal's structure and ground state.", "The gap in r²SCAN+rVV10 is typically 20 to 30% too narrow, by our tests."], "caution": "The crystal's structure or ground state is in some doubt; see the notes after the results.", "structure": {"origin_choice": 2, "cell": {"a": 3.333, "b": 3.858, "c": 5.356}, "sites": [["Sc", "2a", 0.25, 0.25, 0.191], ["O", "2b", 0.25, 0.75, 0.0605], ["F", "2b", 0.25, 0.75, 0.5701]], "relaxed_in": "r²SCAN+rVV10", "starting_structure": "a calculated one from the Open Quantum Materials Database"}, "values": {"electron_mass_mₑ": 2.2, "electron_masses_by_direction_mₑ": {"along b": 1.4, "along a": 2.2, "along c": 4.9}, "electron_density_of_states_mass_mₑ": 4.2, "effective_density_of_conduction_states_at_300_K_per_cm3": 2.1e+20, "conduction_bottom_at": "zone-boundary point k = (0, 0.5, 0)", "distance_to_the_next_conduction_band_eV": 0.0, "hole_mass_mₑ": 1.7, "hole_masses_by_direction_mₑ": {"along b": 0.99, "along a": 1.4, "along c": "over 50"}, "hole_density_of_states_mass_mₑ": 3.6, "effective_density_of_valence_states_at_300_K_per_cm3": 1.7e+20, "valence_top_at": "zone-boundary point k = (0, 0, 0.5)", "distance_to_the_next_valence_band_eV": 0.23}, "ground_state": {"method": "r²SCAN+rVV10", "program": "dft", "energy_above_hull_meV_per_atom": 63, "magnetic_order": "none"}, "notes_on_the_results": {"notes": ["Two bands meet at the conduction bottom, to within 5 meV.", "Holes, whose edge lies at the zone-boundary point k = (0, 0, 0.5): 0.99 mₑ along b, 1.37 along a and 260 along c, with a harmonic mean of 1.72. Their density-of-states mass, with all bands and valleys, is 3.55 mₑ. At the edge's own wavevector, the next band lies 0.25 eV lower. Among the states within 0.1 eV of the edge, that vertical distance falls to about 0.23 eV.", "The remaining notes are on the crystal's structure and ground state.", "The crystal lies 63 meV per atom above another structure of this formula, one from the Materials Project in space group P2_1/c."]}, "run_times": {"this_property": ["r²SCAN+rVV10 single point with band energies, 6 runs (6 atoms, 120 k-points): from 4 s (bands at 1 k-point) to 8 s (bands at 320 k-points) on 4 vCPUs (AMD EPYC), summing to 38 s.", "BoltzTraP2, band interpolation and Boltzmann transport (6 atoms, 5 bands, 636 irreducible k-points): 12 s on 4 vCPUs (AMD EPYC).", "Together these used 3.3 vCPU-minutes."]}}